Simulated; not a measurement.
{"formula": "Mn4CrTe8", "space_group": "C2/m", "property": "magnetic moments under pressure", "method": {"name": "r²SCAN+rVV10, from cells of slightly less and more volume with the shape and atoms relaxed, at 0 K", "program": "dft", "known_error": "In our tests of r²SCAN on three strongly magnetic metals, the net moment's fall with pressure was within 12% of the measured one in two of them, but three times too small in YFe₂, and in 29 crystals whose d ln m/d ln V was 1 or more, another meta-GGA found no magnetic order in half, and typically differed by a factor of two in the rest."}, "notes": ["The values leave out spin–orbit coupling.", "The remaining notes are on the crystal's structure and ground state.", "r²SCAN+rVV10 can give a metal moments that are too large, or that the real one lacks, and can choose the wrong order."], "values": {"log_moment_slope_with_log_volume": 0.46, "hydrostatic_bulk_modulus_GPa": 43.5}, "structure": {"cell": {"a": 12.102, "b": 7.995, "c": 9.091, "beta": 130.74}, "sites": [["Mn", "4g", 0, 0.2668, 0], ["Mn", "4i", 0.2661, 0, 0.5118], ["Cr", "2c", 0, 0, 0.5], ["Te", "4i", 0.0308, 0, 0.8282], ["Te", "4i", 0.4472, 0, 0.168], ["Te", "8j", 0.2065, 0.2489, 0.6711]], "relaxed_in": "r²SCAN+rVV10", "starting_structure": "a calculated one, made by putting other elements into a structure from the Materials Project or the Crystallography Open Database and relaxing it with the learned potential PET-OMat"}, "ground_state": {"method": "r²SCAN+rVV10", "program": "dft", "energy_above_hull_meV_per_atom": 10, "magnetic_order": "ferromagnetic"}, "notes_on_the_results": {"notes": ["With 2% less and more volume (steps of 0.02 in ln V), and the shape and atoms relaxed, in the same magnetic order, the pressure changes by +0.92 and −0.82 GPa, which is a bulk modulus of 43.5 GPa. Each 1% of volume changes a by 0.48%, b by 0.26% and c by 0.29%, and the angles too.", "The integral of the spin density's size, which is 1.73 μB per atom, changes by −0.92% when squeezed and by +0.91% when stretched, so d ln m/d ln V is 0.46. The net moment changes by +0.004 and −0.005 μB per formula unit."]}, "run_times": {"this_property": ["r²SCAN+rVV10 relaxation in a fixed cell, 9 runs (13 atoms, 256 k-points, spin-polarised): from 25 s (1 step) to 2.5 min (5 steps) on 16 vCPUs, summing to 11 min."]}}